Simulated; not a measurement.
{"formula": "Co2CrTi3(PO4)6", "space_group": "R3", "property": "magnetic ground state among collinear orders", "method": {"name": "r²SCAN+U (U = 2.3 eV on Co, 1 eV on Cr and 1.4 eV on Ti)", "program": "dft", "known_error": "On oxides and halides with a U in our tests, it told rightly whether a magnet has a net moment or is an antiferromagnet in 158 of 184, missed measured ordered moments by 0.3 μB on average, and gave an order to 10 of 11 that really have none. Its competing phases and elements may have used any of our builds. Put on one zero, their energies agreed within 0.13 meV per atom in nine of ten, but about one magnetic run in fifty ended in another state."}, "notes": ["The moments are spins alone, and a site's is that within a sphere whose radius is about 0.4 of its atom's shortest bond.", "A label such as Co1 counts that element's sites, in the structure's order.", "In our tests on oxides, the gap in r²SCAN with a U missed measured ones by 0.5 eV on average, and was about as often too wide as too narrow."], "caution": "Some of these results are doubtful; see the notes after them.", "structure": {"cell": {"a": 8.566, "c": 20.526}, "sites": [["Co", "3a", 0, 0, -0.0006], ["Co", "3a", 0, 0, 0.4983], ["Cr", "3a", 0, 0, 0.6389], ["Ti", "3a", 0, 0, 0.1448], ["Ti", "3a", 0, 0, 0.3572], ["Ti", "3a", 0, 0, 0.8538], ["P", "9b", 0.0038, 0.2938, 0.7473], ["P", "9b", 0.0009, 0.703, 0.2504], ["O", "9b", 0.017, 0.1956, 0.8082], ["O", "9b", 0.004, 0.1975, 0.6862], ["O", "9b", 0.0032, 0.7994, 0.312], ["O", "9b", 0.0231, 0.1912, 0.4247], ["O", "9b", 0.0117, 0.8334, 0.9215], ["O", "9b", 0.1477, 0.6754, 0.8569], ["O", "9b", 0.1698, 0.4869, 0.7431], ["O", "9b", 0.1694, 0.6854, 0.24]], "relaxed_in": "r²SCAN+U (U = 2.3 eV on Co, 1 eV on Cr and 1.4 eV on Ti)", "starting_structure": "a calculated one from the Materials Project"}, "values": {"magnetic_order": "ferromagnetic", "kind_of_order_is_decided_in_this_method": false, "net_moment_μB_per_formula_unit": 10.0, "magnetisation_T": 0.27, "site_moments_μB": {"Co1": 2.69, "Co2": 2.69, "Cr": 2.4, "Ti1": 0.06, "Ti2": 0.66}, "list_of_orders": [{"order": "parallel spins", "energy_meV_per_magnetic_atom": -1.4}, {"order": "spins opposed in all of the Co2–Cr pairs at 2.89 Å, all of the Co1–Co2 pairs at 5.97 Å and 1/5 at 6.02 Å", "energy_meV_per_magnetic_atom": -0.9}, {"order": "spins opposed in all of the Co2–Cr pairs at 2.89 Å, none of the Co1–Co2 pairs at 5.97 Å and 2/5 at 6.02 Å", "energy_meV_per_magnetic_atom": -0.8}, {"order": "Co opposed to Cr (spins opposed in all of the Co2–Cr pairs at 2.89 Å, none of the Co1–Co2 pairs at 5.97 Å and none at 6.02 Å)", "energy_meV_per_magnetic_atom": -0.7}, {"order": "parallel spins on Co1, Co2 and Cr with Ti2 opposed", "energy_meV_per_magnetic_atom": 0}]}, "ground_state": {"method": "r²SCAN+U", "program": "dft", "energy_above_hull_meV_per_atom": 11}, "notes_on_the_results": {"notes": ["By their coarse meshes of k-points, the list's energies can be several meV off.", "The lowest calculated mixture of competing phases rests on the fitted energy of Co, with which that metal's compounds are usually off by 0.1 eV for each of its atoms, and seldom by over 0.3. Alloys and other metal-rich compounds of Co are left out in r²SCAN+U, and one of them might lower the mixture.", "The magnetic order is undecided, since the lowest states are too close to rank with confidence. One of them has opposed spins and no net moment, and the values are for another.", "This is the lowest state found from 34 collinear starts. The list's distances and energies, per magnetic atom, are from rougher runs with fewer k-points, on the structure relaxed from parallel spins. With the full k-points, and relaxed only where that promised a gain, the best other state lies 0.7 meV per magnetic atom higher. The list leaves out further states, from −0.8 up. The atoms that count as magnetic here are all of the Co, all of the Cr and 1/3 of the Ti.", "The electrons with a U may settle in several states, and this is the lowest that a search found in this cell. The orbitals with a U have less symmetry than the starting structure, and the atoms were free to follow. A run that starts from free atoms' orbitals, with high parallel spins, ends instead in a metal. That lies 27 meV per atom above the lowest state that a search of the orbitals finds, with both on a starting guess that a learned potential had relaxed and DFT hadn't."]}}